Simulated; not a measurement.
{"formula": "NbWFe4", "space_group": "P-3m1", "property": "orbital make-up of the electronic states", "method": {"name": "r²SCAN, with Löwdin's projections of the states", "program": "our DFT code", "known_error": "In our tests on 61 crystals, our DFT code and VASP agreed within 0.05 eV on a centre and 1 point on a share nine times in ten, but another choice of orbitals often changes a share by 10 to 60% of itself, and typically moves a centre by 0.1 eV, or by 0.3 for an early metal's d and 0.7 for a metal's p."}, "notes": ["Our DFT code projects the states on free atoms' orbitals, made orthogonal by Löwdin's method, and our own script averages over energy, so counts and shares are approximate.", "A shell's centre is the mean energy of the middle 80% of its filled states, over all its element's atoms, and its marks are the means around their 10% and 90% points. Its count includes its share of the bonds, so a formally empty shell has one too.", "Energies are from the Fermi level, and states are counted down to −12 eV, or −17 for Nb 4d and W 5d. A shell may have gaps between its marks, so its centre is a mean and needn't be a level. Weight in a distant band can pull a mark far out, and the centre too.", "Densities of states are of both spins, and are converged to about 5%, except beside narrow peaks and in dips. Those at the Fermi level are averaged over about 0.1 eV, so beside a steep edge they take in its tail.", "The rest of the states lies in shells that aren't named, such as most elements' outer s, or in no orbital, as between the atoms. Most metals' empty p shells aren't projected on, so their neighbours' counts and shares take in part of that weight.", "These states are calculated without spin–orbit coupling, which would split W 5d.", "The remaining notes are on the crystal's structure and ground state.", "r²SCAN puts the magnetic metals Cr, Fe and Co too low in energy beside many of their compounds, so one that has been made can seem unstable, most of all where that element is among its competing phases.", "r²SCAN can give a metal moments that are too large, or that the real one lacks, and can choose the wrong order."], "values": {"filled_shells": {"Nb 4d": {"electrons_per_atom": 4.4, "centre_eV": -2.42, "lower_mark_eV": -4.8, "upper_mark_eV": -0.5}, "W 5d": {"electrons_per_atom": 5.1, "centre_eV": -2.52, "lower_mark_eV": -5.0, "upper_mark_eV": -0.6}, "Fe 3d": {"electrons_per_atom": 6.7, "centre_eV": -2.76, "lower_mark_eV": -4.7, "upper_mark_eV": -1.0}}, "states_at_the_fermi_level_per_eV_per_atom": 0.8, "mean_states_per_eV_per_atom_in_ranges_from_the_fermi_level": {"−1.5 to 0 eV": 1.06, "−0.3 to 0 eV": 0.74, "0 to 0.3 eV": 0.95, "0 to 1.5 eV": 0.85}, "shares_at_the_fermi_level_percent": {"Fe 3d": 45, "Nb 4d": 33, "W 5d": 13, "the rest": 9}, "states_at_the_fermi_level_per_eV_per_atom_of_its_element": {"Nb 4d": 1.59, "W 5d": 0.64, "Fe 3d": 0.54}}, "structure": {"cell": {"a": 4.836, "c": 7.887}, "sites": [["Nb", "2d", "1/3", "2/3", 0.067], ["W", "2d", "1/3", "2/3", 0.4479], ["Fe", "1a", 0, 0, 0], ["Fe", "1b", 0, 0, 0.5], ["Fe", "6i", 0.1693, 0.8307, 0.7479]], "relaxed_in": "r²SCAN", "starting_structure": "a guess, made by putting other elements into another crystal's structure, and relaxing or resizing it with learned potentials"}, "ground_state": {"method": "r²SCAN", "program": "our DFT code", "energy_above_hull_meV_per_atom": 84, "magnetic_order": "ferromagnetic"}, "notes_on_the_results": {"notes": ["Within 1.5 eV of the Fermi level the density of states, per eV and atom and averaged over about 0.1 eV, is highest (1.79) at the lower end of that range. Within 1.5 eV of the Fermi level it is lowest (0.47) at +1.30 eV."]}, "run_times": {"this_property": ["Our DFT code, r²SCAN single point with density of states (12 atoms, 405 k-points, 2,304-point k-mesh for the density of states, spin-polarised): 75 s on 16 vCPUs (AMD EPYC)."]}}